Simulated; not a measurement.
{"fragment": "CH3C(CH)(O)C(CH)CH2", "formula": "C6H7O", "face": "Ru(10-11)", "about": "Part of a network of reactions for the thermal atomic layer deposition of Ru on itself. The slab was cut from the crystal at rev-vdW-DF2's lattice (a = 2.711, c = 4.276 Å), and is 6.5 Å thick, with its lowest 50% of atoms held. In rev-vdW-DF2 its surface energy is 10% above that of the lowest face that was tried, (0001). In rev-vdW-DF2's tests of this slab with Cl, CO and an adatom, a finer k-mesh than the energies' moved an energy of adsorption by up to 0.02 eV (1.0%), a wider cell (where the site was the same) by 0.008 eV (0.4%), and more held layers by 0.09 eV (4.8%), where the percentages are of those energies' mean size.", "method": "Plane-wave PAW DFT. rev-vdW-DF2 made the structures and vibrations, from starts that learned potentials proposed, and r²SCAN+rVV10, optB88-vdW and RPBE are single points on those structures. optB88-vdW is close kin to rev-vdW-DF2, so their agreement shows little, and RPBE has no dispersion, so it binds large fragments too weakly. A star marks what is adsorbed. Each fragment is alone in its cell on a clean face, where a film that grows is crowded and rough. Energies are electronic, with no zero-point energy unless they say so. The slab is Ru56, with its lowest 28 atoms held, in a cell of 0.93 nm² by 25 Å, with a dipole correction. Its k-mesh is 2×2 shifted for structures and 3×3 for energies, which are extrapolated from a Gaussian smearing of 0.2 eV. Each energy had a search for lower electronic states. rev-vdW-DF2's also tested for a magnet, and the other methods have spin only where it found one. Free molecules and solids were relaxed in rev-vdW-DF2 too, in cells and meshes of their own, and each method has one cutoff for them and the slab. Atoms count as bonded within 1.22 times the sum of their covalent radii plus 0.1 Å, and hollows of different stacking aren't told apart. Wavenumbers are with the slab held still, so by the reduced mass the stretch of a bond to one of its atoms is too low, by up to about half where that atom is much the lighter.", "search": "The learned potential PET-MAD relaxed 112 starts, which were made by docking it at random sites. It then tried 96 changes to the lowest. Another learned potential relaxed 144 more starts. DFT relaxed 5 of the proposed structures.", "known_errors": ["Against 9 binding energies of H, O and small molecules on Ru, Rh and Ir, derived from measurements, the mean absolute error was 0.33 eV (29% of the mean size) in rev-vdW-DF2, 0.49 (43%) in r²SCAN+rVV10, 0.33 (29%) in optB88-vdW and 0.29 (25%) in RPBE. In rev-vdW-DF2, all of them were too strong. RPBE's error is mostly that of NH₃ and two alkanes, which it binds too weakly or not at all. In rev-vdW-DF2, 7 differences between them of over 0.2 eV (0.61 on average) were 25% off, and 100% had the right sign. So rev-vdW-DF2 missed our pass mark (0.2 eV and 25%, with differences under 50% off and 85% right in sign). Trends between faces are barely tested. No measured case had a halogen, a precursor or a large ligand, or was on Mo or a compound.", "A random 75 early fragments were searched again, about three times as hard and from another seed. In rev-vdW-DF2 that found a state over 0.1 eV lower (3% of a mean formation energy) in 6 of them, by at most 0.8 eV. The larger ones among them had had about 50 to 65 starts on PET-MAD, where later ones have 112."], "first_starts_that_became_something_else_on_PET-MAD": {"CH3C(O)CHC(CH)CH2*": 11, "CH3C(O)C(CH)CH2* + CH*": 6, "CH2C(CH)C(CH3)CHO*": 5, "cyclo[C(C(CH)(CH2))(CH3)CHO]*": 3, "others": 19}, "formation_energy_eV": {"reaction": "6 CH4(g) + H2O(g) → CH3C(CH)(O)C(CH)CH2* + 9.5 H2(g)", "rev-vdW-DF2": 4.76, "r²SCAN+rVV10": 5.22, "optB88-vdW": 4.88, "RPBE": 7.55, "range": "2.79 eV, 50% of their mean size (0.46 eV without RPBE)", "signs": "agree"}, "in_rev-vdW-DF2": {"bonded": "C to 2 Ru (×3); C to 1 Ru; O to 2 Ru", "bonds_to_the_slab_Å": {"C1–Ru(s)": [2.02, 2.13], "C3–Ru(s)": [2.34, 2.49], "C4–Ru(s)": [2.16], "C8–Ru(s)": [2.05, 2.09], "O14–Ru(s)": [2.08, 2.09]}, "own_bonds_Å": {"C1–C3": 1.47, "C3–C4": 1.44, "C3–C7": 1.53, "C7–C8": 1.53, "C7–C10": 1.52, "C7–O14": 1.48}, "bader_charge_e": -1.26, "bader_charges_e": {"C1": -0.35, "C3": -0.1, "C4": -0.15, "C7": 0.43, "C8": -0.34, "C10": 0.03, "O14": -0.93}, "work_function_eV": {"clean": 5.2, "with_it": 4.37}, "d_band_centre_of_the_bonded_atoms_when_clean_eV": -1.38, "largest_move_of_a_slab_atom_Å": 0.15, "wavenumbers_cm-1": "101 142 181 221 231 277 301 342 389 450 472 504 542 563 596 620 686 697 716 728 796 868 900 921 979 1037 1066 1113 1141 1197 1259 1343 1386 1422 1430 2908 2931 2941 2952 3015 3020 3049", "poses_and_their_eV_above_it_on_the_structures_mesh": [["C to 2 Ru (×3); C to 1 Ru; O to 2 Ru", 0.0], ["C to 3 Ru (×2); C to 1 Ru (×2); O to 2 Ru", 0.02], ["C to 2 Ru (×2); C to 1 Ru (×2); O to 2 Ru", 0.04], ["C to 2 Ru (×2); C to 1 Ru (×2); O to 1 Ru", 0.14], ["C to 2 Ru (×3); C to 3 Ru; O to 2 Ru", 0.23]], "structure_Å": "C1 0.00 0.00 1.53; H2 0.33 0.69 2.32; C3 -1.14 -0.90 1.78; C4 -0.96 -2.32 1.92; H5 0.04 -2.65 2.23; H6 -1.78 -2.90 2.37; C7 -2.41 -0.16 2.21; C8 -2.37 1.17 1.46; H9 -2.30 2.09 2.07; C10 -2.61 -0.12 3.71; H11 -1.73 0.34 4.19; H12 -2.74 -1.13 4.11; H13 -3.50 0.48 3.95; O14 -3.63 -0.76 1.62; Ru(s) -1.13 0.69 -0.14; Ru(s) 1.13 -0.68 0.00; Ru(s) -1.16 -2.11 -0.22; Ru(s) -3.86 0.70 0.13; Ru(s) -3.83 -2.12 0.06"}, "run_times": ["a search for a fragment's poses with the learned potential PET-MAD (70 atoms): 439 s on 16 vCPUs (AMD EPYC).", "relaxations with a learned potential, and not DFT (70 atoms): 22 s on one shared H100.", "rev-vdW-DF2 relaxation of a slab, 6 runs (56 to 70 atoms): 27 to 257 s each on 16 vCPUs (AMD EPYC, Intel Xeon).", "rev-vdW-DF2 single point on a slab, with a search for lower electronic states, 4 runs (56 to 70 atoms): 19 to 471 s each on 16 vCPUs (AMD EPYC, Intel Xeon).", "r²SCAN+rVV10 single point on a slab, with a search for lower electronic states, 2 runs (56 to 70 atoms): 107 to 490 s each on 16 vCPUs (AMD EPYC, Intel Xeon).", "optB88-vdW single point on a slab, with a search for lower electronic states, 2 runs (56 to 70 atoms): 63 to 68 s each on 16 vCPUs (AMD EPYC, Intel Xeon).", "RPBE single point on a slab, with a search for lower electronic states, 2 runs (56 to 70 atoms): 29 to 193 s each on 16 vCPUs (AMD EPYC, Intel Xeon).", "rev-vdW-DF2 force constants of an adsorbate by finite differences in the DFT code, 3 runs (70 atoms): 533 to 1,238 s each on 16 vCPUs (AMD EPYC, Intel Xeon)."]}